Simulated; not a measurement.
{"title": "Diffusion of K through hexagonal NbN, by Nb vacancies", "series": ["Guests in hexagonal NbN, on the Nb site", "K in conducting nitrides, on a metal's site"], "method": "Plane-wave PAW DFT in our DFT code, in a neutral periodic cell of the ideal crystal, of fixed size, at 0 K, with no zero-point energy or spin–orbit coupling. The learned potential PET-OMat-S 1.0 proposed starting structures, and gives none of the values. r²SCAN relaxed them with quicker settings: a 2×2×2 k-mesh, a smearing of 0.2 eV, coarser grids, larger cores for a host's late metals, and plane waves that fade out around 390 eV. r²SCAN's energies are single points at those structures, on a 6×6×6 mesh (interpolated from a coarser one) with that cutoff at 510 eV and a search for lower electronic and magnetic states, and are extrapolated from a smearing of 0.1 eV to none. PBEsol, RPBE and optB86b-vdW gave single points on the coarse mesh, with spin only where r²SCAN has moments and with those structures stretched to each one's own lattice, and take r²SCAN's correction for the mesh.", "search": "The potential found 10 forms and tried 29 paths between them. r²SCAN then made 11 relaxations, screened the saddles that could matter by single points, and made 10 climbing-image elastic bands, from bent starts. No saddle's vibrations were calculated. The search allows one vacancy, within 5.2 Å of the guest, and at most one host atom on a wrong site, so it leaves out clusters of vacancies. This is diffusion through the perfect lattice, while in a real film grain boundaries are often much faster.", "definitions": "The migration barrier is the highest saddle of the lowest path found on which the guest can travel without end, over the defect's lowest form. The pair has to travel as a whole, so the vacancy must also get round the guest, or leave it and come back. A binding energy is positive where the two attract. The activation energies are the highest saddle over the lone guest on its site, with and without the cost of making the vacancy, and hold at low temperature while few guests are paired. But where a vacancy costs less than the binding energy, most guests on these sites are paired in equilibrium, so the one with equilibrium vacancies counts from the pair, and equals the migration barrier. Clusters aren't allowed for. A guest that prefers another sort of site has to pay that difference too. A removed host atom goes to a reservoir at either of two limits. Each is where the host meets that pure element (body-centred cubic Nb; N₂ gas) or, if that comes first, where the other element's vacancies cost nothing. Each method has its own limits, which are named as in r²SCAN. These are outer bounds, which ignore antisites, the host's other compounds and any that the guest would form. A relaxation volume is by how much the defect would swell the crystal at a fixed shape (which the bulk modulus also assumes), and directions are on the conventional cell's three axes.", "known_errors": "Against measurements, the main method's activation energies with equilibrium vacancies, taken at a pure element's chemical potential or midway between the two and not at these records' narrower limits, were 51% off on average (2.25 eV, and at worst 101% too high, for Mo in MoSi₂) for 10 cases in TiC, ZrC, NbC, NiAl, MoSi₂, TiSi₂, CoSi₂ and TiN, and 9 were too high. That misses our mark for the values. The other functionals erred alike. The cell's size and the search's limits explain a part. The rest, which wasn't tested, is probably that real samples are off stoichiometry, and diffuse by clusters of defects or along boundaries. So diffusion in a real film may be many decades faster. The barrier wasn't checked apart from the other terms. In tests, a final mesh 1.6 times as dense moved 9 barriers by 0.01 eV on average (0.4% of their size, and 0.03 eV at most), and 21 vacancies' formation energies by 0.03 eV on average (1.4% of their size, and 0.13 eV at most). Cells of twice the size moved 14 barriers by 0.09 eV on average (3.0% of their size, and 0.39 eV at most), and 12 vacancies' formation energies by 0.07 eV on average (2.3% of their size, and 0.29 eV at most). VASP in our DFT code's place moved 7 barriers by 0.01 eV on average (0.3% of their size, and 0.02 eV at most), and 4 vacancies' formation energies by 0.01 eV on average (0.3% of their size, and 0.02 eV at most). The search can miss a lower path or form. Of 53 routes that a test searched again, twice as hard and with other potentials, 4 ended with a saddle or a resting form over 0.1 eV lower, and 2 with one that much higher, by up to 23% of the barrier. Binding energies are less sure in proportion. The denser mesh moved 7 of them by 0.03 eV on average (9% of their size, and 0.06 eV at most), and the larger cells moved 10 by 0.04 eV (10%, and 0.14 eV at most).", "doubts": ["Some of these results are doubtful; see the notes after them."], "host": {"name": "hexagonal NbN", "structure": "WC type", "space_group": "P-6m2 (187)", "r²SCAN lattice constants, Å": [2.953, 2.953, 2.876], "r²SCAN bulk modulus, GPa": 332, "supercell": "128 sites, at least 11.5 Å from their images", "formation energy, eV per atom": {"r²SCAN": -1.33, "PBEsol": -1.33, "RPBE": -0.95, "optB86b-vdW": -1.34}, "r²SCAN mean Bader charges, e": {"Nb": 1.59, "N": -1.59}, "r²SCAN chemical potentials, in eV from the pure elements'": {"Nb-rich": {"Nb": 0.0, "N": -2.66}, "N-rich": {"Nb": -2.66, "N": 0.0}}}, "values": {"migration barrier, eV": {"r²SCAN": 3.07, "PBEsol": 3.12, "RPBE": 2.93, "optB86b-vdW": 3.06}, "vacancy's formation energy, eV": {"against pure Nb": {"r²SCAN": 3.69, "PBEsol": 3.69, "RPBE": 3.07, "optB86b-vdW": 3.71}, "Nb-rich": {"r²SCAN": 3.69, "PBEsol": 3.69, "RPBE": 3.07, "optB86b-vdW": 3.71}, "N-rich": {"r²SCAN": 1.03, "PBEsol": 1.03, "RPBE": 1.17, "optB86b-vdW": 1.04}}, "activation energy with equilibrium vacancies, eV": {"Nb-rich": {"r²SCAN": 5.94, "PBEsol": 6.05, "RPBE": 5.19, "optB86b-vdW": 5.99}, "N-rich": {"r²SCAN": 3.29, "PBEsol": 3.39, "RPBE": 3.28, "optB86b-vdW": 3.32}}, "binding energy of the lowest pair, eV": {"r²SCAN": 0.82, "PBEsol": 0.75, "RPBE": 0.82, "optB86b-vdW": 0.78}, "activation energy at a fixed concentration of vacancies, eV": {"r²SCAN": 2.25, "PBEsol": 2.36, "RPBE": 2.11, "optB86b-vdW": 2.28}, "r²SCAN binding energy of a pair 5.11 Å apart, partly with the quicker settings, eV": 0.06, "the path's highest hop that moves the guest": {"in which": "the guest moves 1.34 Å", "its top over the lowest pair, eV": {"r²SCAN": 0.33, "PBEsol": 0.37, "RPBE": 0.33, "optB86b-vdW": 0.36}}, "directions": "That barrier is for travel within the (0 0 1) plane or any equivalent. A vacancy that goes further than 5.2 Å from the guest wasn't tried, and might open more directions at that barrier.", "migration barrier in all three dimensions (an upper bound), eV": {"r²SCAN": 3.46, "PBEsol": 3.43, "RPBE": 3.24, "optB86b-vdW": 3.39}, "agreement": "r²SCAN, PBEsol, RPBE and optB86b-vdW put the migration barrier from 2.93 to 3.12 eV, a spread of 6% of r²SCAN's value."}, "rates": {"about": "Each is log₁₀ of a rate in s⁻¹, as ν exp(−E/kT) with that functional's energy. ν is 4.4 THz, the frequency in a sine-shaped well of the limiting hop's r²SCAN height, length and mass. That leaves out the entropy and the number of equivalent hops, which can add two or more decades, and an error of 0.1 eV is 0.75 decades at 400 °C.", "one pair's passages over the highest saddle": {"100 °C": {"r²SCAN": -28.9, "PBEsol": -29.4, "RPBE": -27.0, "optB86b-vdW": -28.6}, "400 °C": {"r²SCAN": -10.4, "PBEsol": -10.7, "RPBE": -9.3, "optB86b-vdW": -10.2}, "800 °C": {"r²SCAN": -1.8, "PBEsol": -2.0, "RPBE": -1.1, "optB86b-vdW": -1.7}}}, "the lowest form, in r²SCAN": {"form": "The guest is on a site of Nb, 0.2 Å from its centre. Empty site: Nb (2.8 Å from the guest).", "guest's nearest atoms' distances, Å": {"N": [2.34, 2.34, 2.39, 2.39, 2.51, 2.51], "Nb": [2.85, 2.86, 2.87, 2.87]}, "guest's Bader charge, e": 0.62, "guest's Bader volume, Å³": 12.2, "guest's moment, μB": 0.0, "relaxation volume, Å³": 1.5, "atoms around the guest (x y z from it, Å)": "N 1.32 -1.04 1.62; N 1.32 -1.04 -1.62; N -0.19 1.82 -1.54; N -0.19 1.82 1.54; N -1.76 -0.96 -1.51; N -1.76 -0.96 1.52; Nb 1.31 -2.53 0.00; Nb 1.30 2.55 0.00; Nb -0.19 -0.06 -2.86; Nb -0.19 -0.06 2.86; Nb -1.65 2.55 0.00; Nb -1.68 -2.60 0.00; Nb -3.16 -0.07 0.00"}, "the highest saddle, in r²SCAN": {"on a hop in which": "an atom of Nb moves 2.84 Å", "that atom's nearest atoms' distances, Å": {"N": [1.99, 1.99, 2.37, 2.37, 2.54, 2.54], "Nb": [2.48]}, "guest's nearest atoms' distances, Å": {"N": [2.34, 2.34, 2.4, 2.4, 2.51, 2.51], "Nb": [2.87, 2.87, 2.87, 2.88]}, "guest's Bader charge, e": 0.61, "guest's Bader volume, Å³": 12.1, "guest's moment, μB": 0.07, "relaxation volume, Å³": 4.0, "atoms around the guest (x y z from it, Å)": "N 1.32 -1.04 -1.63; N 1.33 -1.04 1.63; N -0.21 1.83 1.53; N -0.21 1.83 -1.53; N -1.74 -0.96 1.52; N -1.74 -0.96 -1.52; Nb 1.31 -2.55 0.00; Nb -0.20 -0.07 2.87; Nb -0.20 -0.07 -2.87; Nb 1.25 2.59 0.00; Nb -1.68 2.56 0.00; Nb -3.09 -0.07 0.00; Nb -1.66 -2.63 0.00; N 2.64 1.70 1.51; N 2.64 1.70 -1.51"}, "path": {"about": "Energies here are r²SCAN's with the quicker settings, over form A, which is the lowest with the final ones. These hops can be repeated without end, and each round advances the guest by 2.56 Å along [1 2 0] on average.", "forms": {"A": {"energy, eV": 0.0, "form": "The guest is on a site of Nb, 0.2 Å from its centre. Empty site: Nb (2.8 Å from the guest)."}, "B": {"energy, eV": 0.82, "form": "The guest is on a site of Nb, 0.02 Å from its centre. Empty site: Nb (5.1 Å from the guest)."}, "C": {"energy, eV": 0.19, "form": "The guest lies off the sites, 1.53 Å from the nearest. Empty sites: Nb (1.5 Å from the guest), Nb (1.5 Å from the guest)."}}, "hops": [{"from": "A", "to": "B", "in which": "an atom of Nb moves 2.84 Å", "top, eV": 3.07}, {"from": "B", "to": "A", "in which": "an atom of Nb moves 2.84 Å", "top, eV": 3.07}, {"from": "A", "to": "C", "in which": "the guest moves 1.34 Å", "top, eV": 0.33}, {"from": "C", "to": "A", "in which": "the guest moves 1.34 Å", "top, eV": 0.33}, {"from": "A", "to": "A", "in which": "an atom of Nb moves 2.81 Å", "top, eV": 2.0}]}, "notes_on_the_results": {"doubts": ["The final run for the lone guest fell 0.15 eV into another electronic or magnetic state, and the atoms weren't relaxed again."]}, "run_times": ["r²SCAN relaxation of the perfect supercell, in our DFT code (128 atoms): 78 s on 16 vCPUs (AMD EPYC).", "r²SCAN single points at the full cutoff, on the fine mesh with a search for lower electronic states, and on the coarse mesh, in our DFT code, 2 runs (127 to 128 atoms): 542 to 914 s each on 16 vCPUs (AMD EPYC).", "single points in PBEsol, RPBE, optB86b-vdW, in our DFT code, 2 runs (127 to 128 atoms): 111 to 141 s each on 8 vCPUs (AMD EPYC).", "relaxations of a reference crystal or molecule in each functional, in our DFT code, 8 runs (1 to 2 atoms): 7 to 19 s each on 8 vCPUs (AMD EPYC).", "a search for forms and paths with the learned potential PET-OMat-S 1.0, which only proposes structures (127 atoms): 399 s on 8 vCPUs (Intel Xeon).", "a stretch of the search for the lowest path, which is many r²SCAN relaxations and elastic bands, in our DFT code (127 atoms): 294 s on one H100.", "r²SCAN single points at the full cutoff, on the fine mesh with a search for lower electronic states, and on the coarse mesh, in our DFT code, 5 runs (127 to 128 atoms): 65 to 115 s each on one H100.", "single points in PBEsol, RPBE, optB86b-vdW, in our DFT code, 2 runs (127 to 128 atoms): 43 to 119 s each on one H100.", "a search for single sites' forms with the learned potential PET-OMat-S 1.0, which only proposes structures, 2 runs (127 to 128 atoms): 60 to 329 s each on 4 vCPUs (AMD EPYC).", "r²SCAN relaxations of one site, in our DFT code, 2 runs (127 to 128 atoms): 106 to 115 s each on 8 vCPUs (AMD EPYC, AMD EPYC 9755)."]}